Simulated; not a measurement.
{"formula": "TlInP2Se6", "space_group": "P-1", "property": "spin–orbit splittings at the band edges", "method": {"name": "r²SCAN with spin–orbit coupling", "program": "dft", "known_error": "In our tests on 11 semiconductors with no atom heavier than tellurium, r²SCAN's split-off energies were typically 5% under the measured ones (in Carrier and Wei, arXiv:cond-mat/0403409), while its gaps are usually too narrow, and its spin splittings have had only one test against measurement (Sakano et al., arXiv:1205.3005)."}, "notes": ["The bands, and so the gap, were made self-consistent with spin–orbit coupling, with no atom moved.", "The crystal has an inversion, which with time reversal keeps every level twofold, so no band's spins are split.", "Coordinates of k are in the reciprocal axes of the conventional cell.", "The remaining notes are on the crystal's structure and ground state.", "The gap in r²SCAN+rVV10 is typically 20 to 30% too narrow, by our tests."], "values": {"r²SCAN_gap_without_the_coupling_eV": 1.79, "r²SCAN_gap_with_the_coupling_eV": 1.76, "valence_top_at": "near k = (0.42, −0.33, 0.46)", "conduction_bottom_at": "near k = (0.02, −0.1, 0.39)", "valence_spin_splitting_meV": 0, "valence_spin_splitting_coefficient_α_eV_Å": 0, "conduction_spin_splitting_meV": 0, "conduction_spin_splitting_coefficient_α_eV_Å": 0}, "structure": {"cell": {"a": 6.47, "b": 7.585, "c": 12.169, "alpha": 100.61, "beta": 93.65, "gamma": 113.3}, "sites": [["Tl", "2i", 0.185, 0.3244, 0.0385], ["In", "2i", 0.293, 0.0689, 0.5919], ["P", "2i", 0.0689, 0.6562, 0.2958], ["P", "2i", 0.1996, 0.9485, 0.2458], ["Se", "2i", 0.0545, 0.2848, 0.5383], ["Se", "2i", 0.0944, 0.9788, 0.7758], ["Se", "2i", 0.2003, 0.5556, 0.8321], ["Se", "2i", 0.3292, 0.9146, 0.0897], ["Se", "2i", 0.3585, 0.5775, 0.3152], ["Se", "2i", 0.4685, 0.1587, 0.3898]], "relaxed_in": "r²SCAN+rVV10", "starting_structure": "a measured one from the Crystallography Open Database"}, "ground_state": {"method": "r²SCAN+rVV10", "program": "dft", "energy_above_hull_meV_per_atom": 0, "magnetic_order": "none"}, "notes_on_the_results": {"notes": ["Without the coupling, neither edge is a threefold level that lies clear of the other bands, so no split-off energy is given."]}, "run_times": {"this_property": ["r²SCAN single point (20 atoms, 18 k-points): 13 s on 4 vCPUs (AMD EPYC).", "r²SCAN single point (20 atoms, 90 k-points): 65 s on 16 vCPUs (Intel Xeon).", "r²SCAN single point with band energies, 3 runs (20 atoms, 18 k-points): from 22 s (bands at 88 k-points) to 29 s (bands at 105 k-points) on 16 vCPUs (AMD EPYC), summing to 78 s.", "r²SCAN+SOC single point with band energies (20 atoms, 18 k-points, with a search for the band edges over many further k-points): 27 s on 16 vCPUs (AMD EPYC).", "Together these used 46 vCPU-minutes."]}}